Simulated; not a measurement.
{"material": "Ni₃Sn with Al on 2 of 6 Sn sites", "family": "alloyed compounds of solder joints and wire bonds", "design": {"compound": "Ni3Sn", "pad_additive": "none", "pad_percent": 10, "solder_additive": "Al", "solder_percent": 30}, "formula": "Ni9Sn2Al", "started_from": "a measured structure of the plain compound (Lyubimtsev et al., Journal of Alloys and Compounds 340, 167, 2002; Crystallography Open Database 1534846)", "space_group_of_that_start": "P6_3/mmc", "method": "r²SCAN, at 0 K, with the cell and atoms relaxed and without spin–orbit coupling. Most runs of bands are", "check_against_measurements": {"summary": "For plain compounds the change of volume passed its check against diffraction, where differences between two missed by 1.6 percentage points (root mean square, 106 crystals), or 2.1 for those of Fe and Co (19). So did an additive's effect on it in alloys without Fe or Co, missing by 0.8 in 10 series. The heat was compared with calorimetry on 52 crystals, and on 11 additions, whose effects it missed by 3.7 kJ for each mole of atoms, against a bar of 2.5, and the energy above rivals is unchecked.", "properties": {"change of volume": {"bar": "missed, with an error in an additive's effect of 1.01 percentage points in alloys with Fe or Co, the only ones that missed, against a bar of 1 and 1.7 for predicting no change", "least_change_taken_as_resolved": "2.2 percentage points"}, "heat of reaction": {"bar": "missed, with an error in a change of 11 kJ for each mole of atoms, against a bar of 8 and 27 for predicting no change", "least_change_taken_as_resolved": "11.1 kJ/mol of atoms"}}}, "warnings": "The compound is in the lowest of the ordered structures that were tried, which isn't always the one that is known, and it may form only when hot or under pressure. Most measured compounds of Cu, Ni, Fe and Co give out more heat than is calculated, so a positive heat needn't mean that one doesn't form. The rivals are the elements and a list of binary compounds, calculated in the same way, with no solid solutions or ternary compounds. Phonons aren't tested.", "volume_change_on_forming_from_the_solid_elements_percent": -12.95, "heat_of_formation_kJ_per_mole_of_atoms": -22.05, "energy_above_its_rivals_kJ_per_mole_of_atoms": 2.28, "rivals_lowest_mixture_by_shares_of_the_atoms": {"Ni": 0.25, "Ni3Al": 0.333, "Ni3Sn2": 0.417}, "largest_move_of_an_atom_on_relaxing_angstrom": 0.07, "largest_strain_of_the_cells_shape_percent": 0.2, "passes_the_test_of_stability": true, "test_of_stability": "On relaxing, no atom moves by over 0.6 Å and the cell's shape strains by at most 12%. The crystal also lies at most 5 kJ for each mole of atoms above its rivals, or, if the compound without additives already lies above its own rivals, at most 5 kJ more than that.", "volume_cubic_angstrom_per_atom": 12.019, "density_g_per_cm3": 9.126, "structure_before_relaxing": {"cell_angstrom": [[4.89, -4.4805, 0.0], [4.89, 4.4805, 0.0], [-0.7846, 0.0, 6.5857]], "symbols": ["Ni", "Ni", "Ni", "Ni", "Ni", "Ni", "Al", "Al", "Ni", "Ni", "Ni", "Ni", "Ni", "Ni", "Sn", "Sn", "Ni", "Ni", "Ni", "Ni", "Ni", "Ni", "Sn", "Sn"], "fractional_positions": [[0.25, 0.5892, 0.0892], [0.75, 0.4108, 0.9108], [0.92253, 0.58333, 0.25587], [0.07747, 0.41667, 0.74413], [0.42253, 0.24413, 0.91667], [0.57747, 0.75587, 0.08333], [0.58333, 0.41667, 0.25], [0.41667, 0.58333, 0.75], [0.58333, 0.92253, 0.75587], [0.08333, 0.74413, 0.57747], [0.25587, 0.91667, 0.92253], [0.4108, 0.75, 0.4108], [0.75587, 0.57747, 0.58333], [0.9108, 0.0892, 0.75], [0.91667, 0.75, 0.91667], [0.75, 0.91667, 0.41667], [0.91667, 0.25587, 0.42253], [0.41667, 0.07747, 0.24413], [0.5892, 0.25, 0.5892], [0.74413, 0.08333, 0.07747], [0.0892, 0.9108, 0.25], [0.24413, 0.42253, 0.41667], [0.25, 0.08333, 0.58333], [0.08333, 0.25, 0.08333]]}, "structure_after_relaxing": {"cell_angstrom": [[4.8984, -4.4786, -0.0013], [4.8984, 4.4786, -0.0013], [-0.7876, -0.0, 6.5746]], "symbols": ["Ni", "Ni", "Ni", "Ni", "Ni", "Ni", "Al", "Al", "Ni", "Ni", "Ni", "Ni", "Ni", "Ni", "Sn", "Sn", "Ni", "Ni", "Ni", "Ni", "Ni", "Ni", "Sn", "Sn"], "fractional_positions": [[0.25994, 0.58474, 0.08764], [0.74006, 0.41526, 0.91236], [0.91947, 0.58004, 0.25845], [0.08053, 0.41996, 0.74155], [0.42543, 0.25247, 0.91873], [0.57457, 0.74753, 0.08127], [0.58281, 0.41719, 0.25], [0.41719, 0.58281, 0.75], [0.58004, 0.91947, 0.75845], [0.09054, 0.7391, 0.57912], [0.2609, 0.90946, 0.92088], [0.41526, 0.74006, 0.41236], [0.74753, 0.57457, 0.58127], [0.90549, 0.09451, 0.75], [0.91643, 0.74959, 0.91678], [0.74959, 0.91643, 0.41678], [0.90946, 0.2609, 0.42088], [0.41996, 0.08053, 0.24155], [0.58474, 0.25994, 0.58764], [0.7391, 0.09054, 0.07912], [0.09451, 0.90549, 0.25], [0.25247, 0.42543, 0.41873], [0.25041, 0.08357, 0.58322], [0.08357, 0.25041, 0.08322]]}, "unchecked_band_gap_on_the_k_mesh_eV_negative_for_an_overlap": {"r²SCAN": -0.4, "HSE06 (r²SCAN's plus their difference on a coarser mesh)": -0.61}, "additives_sites": "One ordered arrangement, the lowest that the learned potential PET-MAD found on relaxing candidates. It also gave the starting volume.", "unused_percentage": "Where the design's additive is \"none\", nothing is added, and the percentage beside it has no effect.", "run_times": ["search of arrangements with the learned potential PET-MAD (24 atoms): 38 s on 16 vCPUs (AMD EPYC).", "r²SCAN relaxation of the cell (24 atoms): 3,330 s on 16 vCPUs (Intel Xeon).", "r²SCAN relaxation of the cell (24 atoms): 661 s on 60 vCPUs (AMD EPYC).", "r²SCAN bands in the DFT code, 2 runs (24 atoms): 12 to 53 s each on 16 vCPUs (AMD EPYC).", "HSE06 bands in the DFT code (24 atoms): 553 s on 16 vCPUs (AMD EPYC)."]}